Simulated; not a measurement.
{"formula": "Sc2Ru3Sn", "space_group": "P-3m1", "property": "optical response and colour of a metal", "method": {"name": "r²SCAN", "program": "dft", "known_error": "In our tests on 21 metals, its reflectance near 633 nm missed the measured one by 4 percentage points in the median, but by 19 to 28 in copper, TiN and AuAl₂, and in an earlier test by 38 in VN."}, "notes": ["The spectrum is that of independent particles, without local fields or spin–orbit coupling. The free electrons' damping isn't calculated, but taken as 0.1 eV. The transitions between bands are smeared by 0.1 eV, and their lifetimes, which would smooth peaks and dips, are left out.", "A reflectance is a flat surface's at normal incidence, and the colour is that of its mirror reflection in daylight. They and ε are means over polarisations. The film is free-standing and has that mean ε, and the sunlight is AM1.5G. The sphere is far smaller than the wavelength, and a value for a range is a mean over photon energy. The dip is the lowest clear local minimum from 390 to 750 nm, and its place is only rough.", "The lowest plasmon is taken as the first energy at which ε₁ rises through zero with an ε₂ under 2, or under 5 if that zero is sharp. The strongest peak of energy loss can lie far higher. Over 8 eV ε₁ often grazes zero, so the plasmon can be many eV wide, and another zero could have counted. Its energy hasn't been tested against measurement."], "structure": {"cell": {"a": 4.55, "c": 5.432}, "sites": [["Sc", "2d", "1/3", "2/3", 0.1696], ["Ru", "1a", 0, 0, 0], ["Ru", "2d", "1/3", "2/3", 0.6676], ["Sn", "1b", 0, 0, 0.5]], "relaxed_in": "r²SCAN", "starting_structure": "a guess, made by putting other elements into another crystal's structure, and relaxing or resizing it with learned potentials"}, "values": {"unscreened_plasma_energy_of_free_electrons_eV": 4.59, "least_unscreened_plasma_energy_over_polarisations_eV": 4.4, "polarisation_of_plasmon_and_onset": "none, as they are those of the mean ε", "lowest_plasmon_eV": 13.47, "interband_onset_eV": null, "reflectance_percent": {"450 nm": 43, "550 nm": 47, "633 nm": 44, "650 nm": 42}, "permittivity_at_633_nm": {"ε1": 11, "ε2": 15}, "dip_in_reflectance": {"wavelength_nm": 420, "reflectance_percent": 41}, "interband_ε2": {"0.5 eV": 58, "0.75 eV": 30, "1 eV": 20, "1.25 eV": 13, "1.5 eV": 9.1, "2 eV": 15, "3 eV": 13, "5 eV": 13}, "colour_CIELAB": {"L*": 74, "a*": -4, "b*": 4, "C*": 5}, "sunlight_absorbed_by_an_opaque_piece_percent": 48, "daylight_through_a_10_nm_film_percent": 25, "width_of_hyperbolic_range_eV": 0.0, "absorption_of_a_small_sphere_in_water_um2_per_um3": {"400 to 700 nm": 12, "700 to 1350 nm": 8.8}, "mean_interband_ε2_from_800_to_2500_nm": 23}, "ground_state": {"method": "r²SCAN", "program": "dft", "energy_above_hull_meV_per_atom": 0, "magnetic_order": "none"}, "notes_on_the_results": {"notes": ["The free electrons' plasma energy is 4.59 eV (4.7 across c and 4.4 along c). The mean ε₁ first rises through zero at 1.46 eV, but with an ε₂ of 9.9 that is too damped to count as a plasmon. The lowest zero that is sharp, or has little loss, is the plasmon at 13.47 eV.", "Up to 8 eV, the mean ε₂ of the transitions between bands has local peaks of 18 at 2.3 eV and 19 at 4.0 eV. It is already over 1 at 0.3 eV, the lowest energy that is looked at, so no onset is given. A clear window, in which it stays under 1 just above the plasmon, is looked for only where the plasmon lies under 5 eV.", "Between 0.5 and 5 eV, a small sphere of it in water absorbs with its most prominent peak at 1.40 eV, where its cross-section for each volume is 14 μm² per μm³ and ε is −1.5 + 8.8i for the polarisation that absorbs most. By 5 eV that cross-section has risen further, to 42. The sphere's plasmon needs ε₁ near −3.5 and a small ε₂.", "From 4.10 eV to 4.41 eV, ε₁ is negative for one polarisation and positive for another, and that is the widest of several such stretches. But to count as hyperbolic it has to be larger in size than ε₂ in both, and no such range is 0.05 eV wide. Within that stretch it comes nearest at 4.25 eV, where ε is −0.95 + 16i across c and 1.1 + 20i along c."]}, "run_times": {"this_property": ["r²SCAN single point with independent-particle optics (6 atoms, 800 k-points, 98 bands, k·p interpolation between the k-points): 89 s on 4 vCPUs (AMD EPYC)."]}}